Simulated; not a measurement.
{"series": "Responses to fields and strains: ZrO2 with n Ba on cation sites and n anion vacancies, in a cell of 32 formula units, as a (001) film at -2% strain", "what_changes": "the number n", "about": "These values are gathered from the members' own records, and the series may have further members that aren't given here. A pair of members is compared in the methods that have both. The methods disagree on it if two put it in opposite orders, each by more than any stated margin, and it's otherwise too close to tell if one is within that margin. Signs are counted likewise. A percentage is null where the mean size is within the margin. Agreement between methods doesn't show that they're right.", "quantities": [{"quantity": "the polar phase's static permittivity normal to the film", "methods_and_checks": ["DFT, for one domain at 0 K, from structures that the learned potential PET-MAD proposed. Each functional has its own relaxations. Against measurements, the static permittivity of stress-free cells in r²SCAN+rVV10 had errors of −31 to +145% (8 values) in HfO2 and its alloys and −11 to +27% (6 values) in ZrO2 and its alloys."], "members": [{"member": "n = 0 (Zr32O64)", "r²SCAN+rVV10": 25.7, "r²SCAN": 26.4, "PBEsol": 26.4, "LDA": 24.9}, {"member": "n = 1 (Zr31BaO63)", "r²SCAN+rVV10": 27.0, "r²SCAN": 27.5, "PBEsol": 27.8, "LDA": 26.6}, {"member": "n = 2 (Zr30Ba2O62)", "r²SCAN+rVV10": 28.4, "r²SCAN": 29.0, "PBEsol": 29.3, "LDA": 28.0}], "agreement": {"margin": 0.3, "all methods": {"on_each_member's_sign": {"agree": 3, "disagree": 0}, "on_each_pair's_order": {"agree": 3, "disagree": 0}}, "r²SCAN against r²SCAN+rVV10": {"on_each_member's_sign": {"agree": 3, "disagree": 0}, "on_each_pair's_order": {"agree": 3, "disagree": 0}, "mean_difference": 0.6, "mean_absolute_difference_as_percent_of_the_mean_size": 2.2, "mean_absolute_difference_in_changes_between_members_as_percent_of_their_mean_size": 7.4}, "PBEsol against r²SCAN+rVV10": {"on_each_member's_sign": {"agree": 3, "disagree": 0}, "on_each_pair's_order": {"agree": 3, "disagree": 0}, "mean_difference": 0.8, "mean_absolute_difference_as_percent_of_the_mean_size": 3.0, "mean_absolute_difference_in_changes_between_members_as_percent_of_their_mean_size": 7.4}, "LDA against r²SCAN+rVV10": {"on_each_member's_sign": {"agree": 3, "disagree": 0}, "on_each_pair's_order": {"agree": 3, "disagree": 0}, "mean_difference": -0.533, "mean_absolute_difference_as_percent_of_the_mean_size": 2.0, "mean_absolute_difference_in_changes_between_members_as_percent_of_their_mean_size": 14.8}}}, {"quantity": "the polar phase's e33, in C/m²", "methods_and_checks": ["DFT, for one domain at 0 K, from structures that the learned potential PET-MAD proposed. Each functional has its own relaxations. Signs are for an axis along the polarisation, as counted from the fluorite structure. This quantity wasn't checked against measurements in HfO2 or ZrO2."], "members": [{"member": "n = 0 (Zr32O64)", "r²SCAN+rVV10": -0.98, "r²SCAN": -0.76, "PBEsol": -0.9, "LDA": -1.19}, {"member": "n = 1 (Zr31BaO63)", "r²SCAN+rVV10": -1.04, "r²SCAN": -0.79, "PBEsol": -0.98, "LDA": -1.35}, {"member": "n = 2 (Zr30Ba2O62)", "r²SCAN": -0.87, "LDA": -1.48}]}, {"quantity": "the polar phase's d33 with its plane clamped, in pm/V", "methods_and_checks": ["DFT, for one domain at 0 K, from structures that the learned potential PET-MAD proposed. Each functional has its own relaxations. Signs are for an axis along the polarisation, as counted from the fluorite structure. This quantity wasn't checked against measurements in HfO2 or ZrO2."], "members": [{"member": "n = 0 (Zr32O64)", "r²SCAN+rVV10": -2.43, "r²SCAN": -1.87, "PBEsol": -2.28, "LDA": -2.91}, {"member": "n = 1 (Zr31BaO63)", "r²SCAN+rVV10": -2.8, "r²SCAN": -2.09, "PBEsol": -2.69, "LDA": -3.62}, {"member": "n = 2 (Zr30Ba2O62)", "r²SCAN": -2.6, "PBEsol": -3.37, "LDA": -4.37}]}, {"quantity": "the monoclinic phase's static permittivity normal to the film, with its long axis (when stress-free) along the film's normal and its twofold axis in the film's plane", "methods_and_checks": ["DFT, for one domain at 0 K, from structures that the learned potential PET-MAD proposed. Each functional has its own relaxations. Against measurements, the static permittivity of stress-free cells in r²SCAN+rVV10 had errors of −31 to +145% (8 values) in HfO2 and its alloys and −11 to +27% (6 values) in ZrO2 and its alloys."], "members": [{"member": "n = 0 (Zr32O64)", "r²SCAN+rVV10": 16.0, "r²SCAN": 16.2, "PBEsol": 16.4, "LDA": 15.6}, {"member": "n = 1 (Zr31BaO63)", "r²SCAN+rVV10": 16.7, "r²SCAN": 16.9, "PBEsol": 17.2, "LDA": 16.3}, {"member": "n = 2 (Zr30Ba2O62)", "r²SCAN+rVV10": 17.4, "r²SCAN": 17.6, "PBEsol": 17.7, "LDA": 16.8}], "agreement": {"margin": 0.2, "all methods": {"on_each_member's_sign": {"agree": 3, "disagree": 0}, "on_each_pair's_order": {"agree": 3, "disagree": 0}}, "r²SCAN against r²SCAN+rVV10": {"on_each_member's_sign": {"agree": 3, "disagree": 0}, "on_each_pair's_order": {"agree": 3, "disagree": 0}, "mean_difference": 0.2, "mean_absolute_difference_as_percent_of_the_mean_size": 1.2, "mean_absolute_difference_in_changes_between_members_as_percent_of_their_mean_size": 0.0}, "PBEsol against r²SCAN+rVV10": {"on_each_member's_sign": {"agree": 3, "disagree": 0}, "on_each_pair's_order": {"agree": 3, "disagree": 0}, "mean_difference": 0.4, "mean_absolute_difference_as_percent_of_the_mean_size": 2.4, "mean_absolute_difference_in_changes_between_members_as_percent_of_their_mean_size": 14.3}, "LDA against r²SCAN+rVV10": {"on_each_member's_sign": {"agree": 3, "disagree": 0}, "on_each_pair's_order": {"agree": 3, "disagree": 0}, "mean_difference": -0.467, "mean_absolute_difference_as_percent_of_the_mean_size": 2.8, "mean_absolute_difference_in_changes_between_members_as_percent_of_their_mean_size": 14.3}}}, {"quantity": "the tetragonal phase's static permittivity normal to the film, with its fourfold axis along the film's normal", "methods_and_checks": ["DFT, for one domain at 0 K, from structures that the learned potential PET-MAD proposed. Each functional has its own relaxations. Against measurements, the static permittivity of stress-free cells in r²SCAN+rVV10 had errors of −31 to +145% (8 values) in HfO2 and its alloys and −11 to +27% (6 values) in ZrO2 and its alloys."], "members": [{"member": "n = 1 (Zr31BaO63)", "note": "In r²SCAN the tetragonal cell has distorted with the cell's own period, and only 74% of the Hf and Zr that could have eight bonds keep them. That can halve its permittivity. The other methods are in a less distorted form.", "r²SCAN+rVV10": 20.9, "r²SCAN": 21.0, "PBEsol": 22.8, "LDA": 22.7}, {"member": "n = 2 (Zr30Ba2O62)", "note": "In every method the tetragonal cell has distorted with the cell's own period, and only 40 to 62% of the Hf and Zr that could have eight bonds keep them. That can halve its permittivity.", "r²SCAN+rVV10": 25.1, "r²SCAN": 25.9, "PBEsol": 27.3, "LDA": 27.2}], "agreement": {"margin": 0.3, "all methods": {"on_each_member's_sign": {"agree": 2, "disagree": 0}, "on_each_pair's_order": {"agree": 1, "disagree": 0}}, "r²SCAN against r²SCAN+rVV10": {"on_each_member's_sign": {"agree": 2, "disagree": 0}, "on_each_pair's_order": {"agree": 1, "disagree": 0}, "mean_difference": 0.45, "mean_absolute_difference_as_percent_of_the_mean_size": 2.0, "mean_absolute_difference_in_changes_between_members_as_percent_of_their_mean_size": 16.7}, "PBEsol against r²SCAN+rVV10": {"on_each_member's_sign": {"agree": 2, "disagree": 0}, "on_each_pair's_order": {"agree": 1, "disagree": 0}, "mean_difference": 2.05, "mean_absolute_difference_as_percent_of_the_mean_size": 8.9, "mean_absolute_difference_in_changes_between_members_as_percent_of_their_mean_size": 7.1}, "LDA against r²SCAN+rVV10": {"on_each_member's_sign": {"agree": 2, "disagree": 0}, "on_each_pair's_order": {"agree": 1, "disagree": 0}, "mean_difference": 1.95, "mean_absolute_difference_as_percent_of_the_mean_size": 8.5, "mean_absolute_difference_in_changes_between_members_as_percent_of_their_mean_size": 7.1}}}]}